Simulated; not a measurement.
{"formula": "AuNb(PO4)2", "space_group": "C2/m", "property": "Bader charges", "method": {"name": "r²SCAN, with Bader's analysis of the density", "program": "our DFT code", "known_error": "In our tests on over 100 crystals, our DFT code's and VASP's mean charges of an element differed by 0.01 e in the median, and by about 0.3 e at most, in perchlorates, where our DFT code's match a calculation with all the electrons."}, "notes": ["A Bader charge is not an oxidation state: in a salt it's usually smaller, and in an alloy it also counts how the atoms share the space.", "Our own script averages the atoms' charges, and gives any maximum of the density on a bond between two like atoms of a non-metal or metalloid to those atoms.", "The values leave out spin–orbit coupling.", "The remaining notes are on the crystal's structure and ground state.", "In our tests on compounds of Rh, Ir, Pd, Pt or Au with oxygen or a halogen, the gap in r²SCAN was typically 30 to 50% narrower than HSE06's, which may itself be too wide.", "With spin–orbit coupling a gap in r²SCAN is usually too narrow, so it needn't be nearer the real one than the gap without."], "values": {"mean_charges_e": {"Au": 0.56, "Nb": 3.04, "P": 3.91, "O": -1.43}, "mean_basin_volumes_Å3": {"Au": 32.6, "Nb": 8.8, "P": 2.8, "O": 16.2}}, "structure": {"cell": {"a": 8.915, "b": 5.263, "c": 8.488, "beta": 103.99}, "sites": [["Au", "2a", 0, 0, 0], ["Nb", "2c", 0, 0, 0.5], ["P", "4i", 0.2963, 0, 0.2965], ["O", "4i", 0.1764, 0, 0.4017], ["O", "4i", 0.2245, 0, 0.118], ["O", "8j", 0.0998, 0.2649, 0.6534]], "relaxed_in": "r²SCAN", "starting_structure": "a calculated one from the Alexandria database"}, "ground_state": {"method": "r²SCAN", "program": "our DFT code", "energy_above_hull_meV_per_atom": 30, "magnetic_order": "none"}, "notes_on_the_results": {"notes": ["The basins leave out 9% of the cell, where the density is under 0.001 electrons per bohr³."]}, "run_times": {"this_property": ["Our DFT code, r²SCAN single point with Bader charges (12 atoms, 196 k-points): 40 s on 4 vCPUs (AMD EPYC)."]}}